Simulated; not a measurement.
{"formula": "ZrSn2", "space_group": "Fddd", "property": "phonon-limited electrical resistivity", "method": {"name": "Harmonic phonons and their coupling to the electrons by linear response in r²SCAN, without spin–orbit coupling, and then the Boltzmann equation, whose result our own script scales to the converged plasma energy", "program": "dft", "known_error": "In our tests it gave 0.35 to 1.6 times the measured resistivities of 37 compounds, and typically 0.85 times."}, "notes": ["The mesh of phonons stands for a supercell 11 Å wide. The electrons' smearing of 0.4 eV, with which the phonons were calculated, can hide a weak charge-density wave. For the sums over the Fermi surface, the phonons and their coupling were interpolated onto a much denser mesh.", "The resistivity that is given without an axis is the inverse of the conductivity's mean over directions, the mean free path is a mean too, and the plasma energy a root mean square.", "In our tests on 20 superconductors, λ in r²SCAN was typically 1.5 times the value inferred from experiment."], "caution": "The crystal's structure or ground state is in some doubt; see the notes after the results.", "structure": {"origin_choice": 2, "cell": {"a": 5.692, "b": 9.658, "c": 9.952}, "sites": [["Zr", "8a", 0.125, 0.125, 0.125], ["Sn", "16f", 0.125, 0.456, 0.125]], "relaxed_in": "r²SCAN", "starting_structure": "a calculated one from the Materials Project"}, "values": {"resistivity_300K_microohm_cm": 16, "resistivity_by_axis_300K_microohm_cm": {"a": 14, "b": 17, "c": 16}, "resistivity_rise_300K_percent_per_K": 0.35, "resistivity_77K_microohm_cm": 2.7, "resistivity_of_8nm_wire_along_best_of_three_axes_300K_microohm_cm": 34, "current_weighted_mean_free_path_300K_nm": 13, "drude_lifetime_300K_fs": 14, "electronic_thermal_conductivity_by_wiedemann_franz_300K_W_per_m_K": 47, "plasma_energy_eV": 4.7, "plasma_energy_by_axis_eV": {"a": 4.8, "b": 4.7, "c": 4.5}, "root_mean_square_fermi_speed_1e6_m_per_s": 0.77, "states_of_both_spins_at_fermi_level_per_eV_per_atom": 0.32, "electron_phonon_coupling_lambda": 0.29, "transport_electron_phonon_coupling": 0.3, "phonon_energy_below_which_half_of_the_transport_coupling_lies_meV": 15, "phonon_energy_below_which_half_of_the_resistivity_at_77K_lies_meV": 13}, "ground_state": {"method": "r²SCAN", "program": "dft", "energy_above_hull_meV_per_atom": 0, "magnetic_order": "none"}, "notes_on_the_results": {"notes": ["In μΩ cm, the resistivity is 1207 times the transport coupling, λ_tr, over the square of the plasma energy in eV, times 0.97 for how fully 300 K excites the phonons, and times 1.00 for the rest: the current favours the states that scatter least, and the bands change within kT of the Fermi level. The rise with temperature and the value at 77 K are by Ziman's formula, which at 77 K lay 10 to 80% above the full Boltzmann equation in our tests.", "The wire is a square one along a, the best of three directions at right angles, whose walls scatter every electron diffusely. Wires in other directions may differ: in our two tests on cubic metals, they gave up to 7% more in NiAl, and about twice as much in ReO₃.", "The mean free path isn't scaled to the converged plasma energy, and its convergence with the mesh for the Fermi surface wasn't checked. With an eighth of the points on the mesh for the Fermi surface, the resistivity comes out 2% lower, and changes by up to 3% along single directions, and the wire's differs by under 1%. The full mesh's density of states is within 3% of the converged one. The phonons' own mesh wasn't refined.", "The remaining notes are on the crystal's structure and ground state.", "Learned potentials relaxed some other structures of this formula and put them higher, and DFT didn't calculate them, so one may still be lower."]}, "run_times": {"this_property": ["r²SCAN single point, 2 runs (6 atoms): 4 s (4×4×4 k-mesh) and 17 s (9×9×9 k-mesh) on 4 vCPUs.", "r²SCAN relaxation (6 atoms, 288 k-points, 4 steps): 19 s on 4 vCPUs (Intel Xeon Platinum 8488C).", "r²SCAN DFPT electron–phonon coupling with its ground state, Boltzmann resistivity and Eliashberg equations (6 atoms, 6×6×6 k-mesh, 2×2×2 q-mesh, 16×16×16 fine k- and q-mesh): 8.6 min on 60 vCPUs (Intel Xeon).", "Together these used 8.7 vCPU-hours."]}}